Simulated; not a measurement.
{"title": "Electromigration barriers: the Zr vacancy on ZrAl(001)", "crystal": {"formula": "ZrAl", "structure": "CrB type", "space group": "Cmcm (63)", "r²SCAN conventional cell's edges in Å, and its angles": [3.369, 10.904, 4.275, 90.0, 90.0, 90.0]}, "face": "An ideal cut, bare and relaxed, with no search for a reconstruction or segregation. It has Al and Zr outermost.", "method": "Plane-wave PAW DFT, in a periodic slab of 60 atoms, 8.6 Å thick, with its lowest layers held, about 15 Å of vacuum and a dipole correction, at the perfect crystal's lattice at 0 K, with no spin–orbit coupling or zero-point energy. The learned potential PET-MAD proposed the starting structures, and gives none of the values. Structures and vibrations are r²SCAN's, without spin, with 0.25 eV of Gaussian smearing and k-points about 0.21 Å⁻¹ apart. Energies are single points on an interpolated mesh that is twice as fine, extrapolated from 0.15 eV of smearing to none, each with a search for lower electronic and magnetic states at 0.31 Å⁻¹. PBEsol and RPBE take those structures, scaled to their own volumes of the crystal. The smooth cutoff's middle is 360 eV in r²SCAN and 360 eV in the others. The vibrations of form 2 and the saddle of hop 9 were run separately, in 4 minutes on an H100, and aren't among its listed runs.", "lab_check": "This method missed its lab check. The main method differed from 11 measured barriers of a metal's own adatom, on faces of Al, Cu, Ir, Rh and W, by 22% on average (9 too high), and gave no value for 1 more. Our limit for passing is 20%. Vacancies, formation energies and compounds' faces are unchecked.", "our_tests": "In r²SCAN, on pure metals, larger slabs moved 47 defects' easiest barriers on average by 5% of their mean size (0.29 eV at most, and 8 by over 10%), their formation energies by 10% (0.22 eV, and 22), and 39 activation energies by 4% (0.28 eV, and 7). Denser k-points moved barriers and activation energies by under 1% on average, and δD's prefactor by up to twofold. Compounds' faces weren't tested so. A search can miss a lower form or route. ", "about": "As this defect travels it carries 1 Zr atom the other way. A migration barrier is the highest saddle of the lowest route found on which the defect advances without end, over the lowest form that has the same atoms, which needn't lie on that route. How much it carries depends on its number too, so the activation energy adds its formation energy, with atoms taken from or given to the bulk. That is an effective energy at 300 °C, with the chemical potentials that the bulk's single defects set at the exact composition. δD is its number per area in equilibrium, with its vibrations' entropy, times its diffusion coefficient and an atom's volume, on a terrace with no steps or thermal expansion. Neither δD nor the activation energy is given where it forms for under 0.15 eV in this slab, since a face with so cheap a defect wouldn't stay as it was cut. Rates are from classical harmonic transition-state theory, with the forms in equilibrium with each other, and are poor for barriers under about 0.15 eV. All methods use r²SCAN's vibrations of all the free atoms, in which any mode under 0.8 THz counts as that, but for a saddle's unstable one. Diffusion is that of a walk on the listed hops. A hop with no prefactor of its own takes that of r²SCAN's limiting one, and a form with no vibrations of its own takes the entropy of r²SCAN's lowest. The walk's count of parallel paths can be threefold off. The temperatures stand for a working chip, an accelerated test and the hottest step in making its wiring, at zero pressure. The current's force isn't calculated here. Lengths are in Å, volumes in Å³, charges in e and moments in μB. Bader charges are rough, and are left out where the program found their basins unstable. In r²SCAN the Zr vacancy on (001) rests at 0 K as Al vacancy and Al on Zr's site, which is 0.55 eV lower, and its barrier counts from there.", "search": {"about": "The potential tried hops of near atoms of either element into an empty site, and of two in a chain where one alone fell back. The defect had to stay within about 5 Å across, with at most three further misplaced atoms or empty sites, and no deeper than 1.6 Å. That width left out its displaced neighbours. A second search, from another seed, went on from the first. It sought no saddle over 7 eV. r²SCAN screened the likely hops by single points, and refined the lowest routes by climbing-image elastic bands.", "on the potential": {"forms": 12, "elastic bands": 29}, "in r²SCAN": {"single points": 18, "relaxations": 8, "elastic bands": 9}}, "effective formation energy of its lowest form, eV": {"RPBE": 0.7}, "supercell": [[0.0, 10.9038, 0.0], [-10.1082, 0.0, 0.0], [0.0, 0.0, 24.0]], "top layers of the clean face, in r²SCAN": {"Al": {}, "Zr": {}}, "forms, with energies over each method's lowest": [{"form": 1, "energy, eV": {"r²SCAN": 0.0, "PBEsol": 0.0, "RPBE": 0.0}, "in r²SCAN": {"parts": [{"part": "Al vacancy", "site's depth under the top": 0.0, "neighbours": {"Al": "1 at 2.52, 1 at 3.21, 1 at 3.48, 1 at 3.57", "Zr": "1 at 2.96, 2 at 2.99, 1 at 3.03"}, "neighbours in the perfect cell": {"Al": "1 at 2.66, 2 at 3.37", "Zr": "4 at 2.96, 1 at 3.05"}}, {"part": "Al on Zr's site", "site's depth under the top": 0.3, "neighbours": {"Al": "1 at 2.62, 1 at 2.66, 1 at 2.96, 1 at 3.16", "Zr": "1 at 2.91, 1 at 2.98, 1 at 3.24"}}], "the parts' distances from each other, from an antisite's lattice site": [2.96], "structure": {"elements, in order": "Al12Zr12Al18Zr17", "positions": [[-6.7388, 6.227, 6.5], [-5.0541, 10.1287, 8.6377], [-5.0541, 0.7751, 6.5], [-3.3694, 4.6768, 8.6377], [-3.3694, 6.227, 6.5], [-1.6847, 10.1287, 8.6377], [-1.6847, 0.7751, 6.5], [0.0, 4.6768, 8.6377], [0.0, 6.227, 6.5], [-8.4235, 10.1287, 8.6377], [-8.4235, 0.7751, 6.5], [-6.7388, 4.6768, 8.6377], [-6.7388, 9.1674, 6.5], [-5.0541, 7.1883, 8.6377], [-5.0541, 3.7155, 6.5], [-3.3694, 1.7364, 8.6377], [-3.3694, 9.1674, 6.5], [-1.6847, 7.1883, 8.6377], [-1.6847, 3.7155, 6.5], [0.0, 1.7364, 8.6377], [0.0, 9.1674, 6.5], [-8.4235, 7.1883, 8.6377], [-8.4235, 3.7155, 6.5], [-6.7388, 1.7364, 8.6377], [-6.7183, 6.2288, 10.7741], [-5.102, 10.2056, 12.9895], [-6.6932, 6.0351, 15.1074], [-5.052, 0.756, 10.7881], [-3.3825, 4.647, 12.8657], [-6.8529, -1.9702, 14.5347], [-3.3621, 6.2154, 10.7747], [-1.641, 10.1265, 12.8562], [-3.4183, 6.0347, 15.1348], [-1.7112, 0.7514, 10.7644], [-0.0467, 4.663, 12.8588], [-1.4883, 0.6316, 15.1308], [-0.0366, 6.2135, 10.768], [-8.4396, 10.1435, 12.8317], [-0.0129, 6.0308, 15.122], [-8.3908, 0.7669, 10.7435], [-6.6855, 4.6837, 12.8582], [-8.5319, 0.6462, 15.1163], [-6.7184, 9.1354, 10.7589], [-5.0138, 7.1854, 12.9671], [-5.0499, 3.6651, 10.7455], [-3.3393, 1.6795, 12.977], [-5.0437, 3.5916, 14.8907], [-3.4094, 9.1403, 10.8097], [-1.7066, 7.1636, 12.9894], [-3.2834, 9.1347, 14.8534], [-1.6923, 3.6634, 10.7442], [0.0229, 1.7306, 12.8687], [-1.6909, 3.6112, 14.871], [0.0138, 9.1228, 10.7559], [-8.4512, 7.0992, 12.9401], [0.0322, 9.0611, 14.8358], [-8.4194, 3.6974, 10.7756], [-6.7601, 1.7765, 12.9162], [-8.4296, 3.6617, 14.8502]]}}}, {"form": 2, "energy, eV": {"r²SCAN": 0.06, "PBEsol": 0.07, "RPBE": 0.03}, "in r²SCAN": {"parts": [{"part": "Al vacancy", "site's depth under the top": 0.0}, {"part": "Al on Zr's site", "site's depth under the top": 0.3}], "the parts' distances from each other, from an antisite's lattice site": [3.05], "its vibrations' entropy over form 1's, in k": 0.2, "its share of these defects at 300 °C": 0.15}}, {"form": 3, "energy, eV": {"r²SCAN": 0.44, "PBEsol": 0.39, "RPBE": 0.39}, "in r²SCAN": {"parts": [{"part": "Al vacancy", "site's depth under the top": 0.0}, {"part": "Al on Zr's site", "site's depth under the top": 0.3}], "the parts' distances from each other, from an antisite's lattice site": [4.54]}}, {"form": 4, "energy, eV": {"r²SCAN": 0.54, "PBEsol": 0.67, "RPBE": 0.56}, "in r²SCAN": {"parts": [{"part": "Zr vacancy", "site's depth under the top": 0.3}, {"part": "Al on Zr's site", "site's depth under the top": 0.3}, {"part": "Zr on Al's site", "site's depth under the top": 0.0, "moment": 0.99}], "the parts' distances from each other, from an antisite's lattice site": [3.37, 2.96, 2.96]}}, {"form": 5, "energy, eV": {"r²SCAN": 0.55, "PBEsol": 0.54, "RPBE": 0.44}, "in r²SCAN": {"parts": [{"part": "Zr vacancy", "site's depth under the top": 0.3}]}}, {"form": 6, "energy, eV": {"r²SCAN": 0.89, "PBEsol": 0.89, "RPBE": 0.83}, "in r²SCAN": {"parts": [{"part": "Zr vacancy", "site's depth under the top": 0.3}, {"part": "Al on Zr's site", "site's depth under the top": 0.3}, {"part": "Zr on Al's site", "site's depth under the top": 0.0, "moment": 0.9}], "the parts' distances from each other, from an antisite's lattice site": [3.37, 4.54, 3.05]}}, {"form": 7, "energy, eV": {"r²SCAN": 1.09, "PBEsol": 1.05, "RPBE": 1.02}, "in r²SCAN": {"parts": [{"part": "Zr vacancy", "site's depth under the top": 0.3}, {"part": "Al on Zr's site", "site's depth under the top": 0.3}, {"part": "Zr on Al's site", "site's depth under the top": 0.0, "moment": 0.95}], "the parts' distances from each other, from an antisite's lattice site": [3.37, 3.05, 4.54]}}, {"form": 8, "energy, eV": {"r²SCAN": 1.24, "PBEsol": 1.18, "RPBE": 1.16}, "in r²SCAN": {"parts": [{"part": "Al vacancy", "site's depth under the top": 0.0}, {"part": "Al on Zr's site", "site's depth under the top": 0.3}, {"part": "Al on Zr's site", "site's depth under the top": 0.3}, {"part": "Zr on Al's site", "site's depth under the top": 0.0, "moment": 1.14}], "the parts' distances from each other, from an antisite's lattice site": [4.54, 3.05, 3.37, 3.37, 3.05, 4.54]}}], "hops, with energies likewise": [{"hop": 1, "from form": 1, "to form": 1, "moves": ["Al goes 3.59 Å, from Al's site to Al's site"], "saddle, eV": {"r²SCAN": 0.42, "PBEsol": 0.4, "RPBE": 0.38}}, {"hop": 2, "from form": 4, "to form": 1, "moves": ["Zr goes 3.12 Å, from Al's site to Zr's site"], "saddle, eV": {"r²SCAN": 1.05, "PBEsol": 1.09, "RPBE": 1.0}}, {"hop": 3, "from form": 3, "to form": 2, "moves": ["Al goes 3.78 Å, from Al's site to Al's site"], "saddle, eV": {"r²SCAN": 1.41, "PBEsol": 1.26, "RPBE": 1.22}}, {"hop": 4, "from form": 7, "to form": 3, "moves": ["Zr goes 2.86 Å, from Al's site to Zr's site"], "saddle, eV": {"r²SCAN": 1.57, "PBEsol": 1.59, "RPBE": 1.56}}, {"hop": 5, "from form": 8, "to form": 8, "moves": ["Zr goes 3.88 Å, from Al's site to Al's site"], "saddle, eV": {"r²SCAN": 1.81, "PBEsol": 1.71, "RPBE": 1.7}}, {"hop": 6, "from form": 5, "to form": 5, "moves": ["Zr goes 3.5 Å, from Zr's site to Zr's site"], "saddle, eV": {"r²SCAN": 2.01, "PBEsol": 2.09, "RPBE": 1.88}, "r²SCAN Vineyard prefactor from form 1, THz": 89.0}, {"hop": 7, "from form": 4, "to form": 4, "moves": ["Al goes 3.46 Å, from Zr's site to Zr's site"], "saddle, eV": {"r²SCAN": 2.05, "PBEsol": 2.06, "RPBE": 1.87}, "r²SCAN Vineyard prefactor from form 1, THz": 120.0}, {"hop": 8, "from form": 6, "to form": 8, "moves": ["Al goes 3.06 Å, from Al's site to Zr's site"], "saddle, eV": {"r²SCAN": 2.08, "PBEsol": 1.84, "RPBE": 1.83}}, {"hop": 9, "from form": 7, "to form": 6, "moves": ["Al goes 3.42 Å, from Zr's site to Zr's site"], "saddle, eV": {"r²SCAN": 2.17, "PBEsol": 2.03, "RPBE": 1.93}, "r²SCAN Vineyard prefactor from form 1, THz": 270.0}], "directions": {"along [100]": {"the hops in one period of r²SCAN's route, each in some orientation and sense": [6], "limiting hop": {"r²SCAN": 6, "PBEsol": 9, "RPBE": 7}, "migration barrier, eV": {"r²SCAN": 2.01, "PBEsol": 2.03, "RPBE": 1.87, "spread": "0.16 eV, or 8% of their mean size"}, "form 1 isn't on this route, whose barrier from its own lowest form is, in eV": {"r²SCAN": 1.46, "PBEsol": 1.55, "RPBE": 1.44}, "each method's limiting saddle over the plain Zr vacancy on (001), eV": {"r²SCAN": 1.46, "PBEsol": 1.5, "RPBE": 1.43}, "activation energy, with its formation, eV": {"r²SCAN": 2.75, "PBEsol": 2.72, "RPBE": 2.57, "spread": "0.18 eV, or 7% of their mean size"}, "rates": {"r²SCAN unstable mode, i THz": 2.3, "r²SCAN Vineyard prefactor from form 1, in the fixed cell, THz": 89.0, "prefactor in a method with another limiting hop or lowest form, from r²SCAN's vibrations of those, as used, THz": {"PBEsol": 270.0, "RPBE": 120.0}, "log10 of the passages over one such saddle each way, per second, over the number of defects in the lowest form": {"100 °C": {"r²SCAN": -13.2, "PBEsol": -13.0, "RPBE": -11.2, "spread": 2.0}, "300 °C": {"r²SCAN": -3.7, "PBEsol": -3.4, "RPBE": -2.4, "spread": 1.3}, "400 °C": {"r²SCAN": -1.1, "PBEsol": -0.8, "RPBE": 0.0, "spread": 1.1}}}, "log10 of the defect's own diffusion coefficient at 300 °C, in cm²/s": {"r²SCAN": -18.8, "PBEsol": -18.8, "RPBE": -17.5}, "log10 of δD, in cm³/s": {"100 °C": {"r²SCAN": -46.1, "PBEsol": -45.5, "RPBE": -43.5, "spread": 2.6}, "300 °C": {"r²SCAN": -33.1, "PBEsol": -32.7, "RPBE": -31.3, "spread": 1.8}, "400 °C": {"r²SCAN": -29.5, "PBEsol": -29.1, "RPBE": -28.0, "spread": 1.5}}, "limiting saddle, in r²SCAN": {"moving atoms": [{"element": "Zr", "off the straight line": 0.57, "neighbours": {"Al": "1 at 2.76, 1 at 2.88, 2 at 3.05", "Zr": "1 at 2.91"}, "moment": 0.96}], "structure": {"elements, in order": "Al12Zr12Al18Zr17", "positions": [[-6.7388, 6.227, 6.5], [-5.0541, 10.1287, 8.6377], [-5.0541, 0.7751, 6.5], [-3.3694, 4.6768, 8.6377], [-3.3694, 6.227, 6.5], [-1.6847, 10.1287, 8.6377], [-1.6847, 0.7751, 6.5], [0.0, 4.6768, 8.6377], [0.0, 6.227, 6.5], [-8.4235, 10.1287, 8.6377], [-8.4235, 0.7751, 6.5], [-6.7388, 4.6768, 8.6377], [-6.7388, 9.1674, 6.5], [-5.0541, 7.1883, 8.6377], [-5.0541, 3.7155, 6.5], [-3.3694, 1.7364, 8.6377], [-3.3694, 9.1674, 6.5], [-1.6847, 7.1883, 8.6377], [-1.6847, 3.7155, 6.5], [0.0, 1.7364, 8.6377], [0.0, 9.1674, 6.5], [-8.4235, 7.1883, 8.6377], [-8.4235, 3.7155, 6.5], [-6.7388, 1.7364, 8.6377], [-6.8036, 6.2175, 10.7591], [-5.0542, 10.0746, 12.8728], [-6.6734, 6.0976, 15.146], [-5.054, 0.745, 10.7522], [-3.3351, 4.7102, 12.879], [-5.0542, 0.6509, 15.0907], [-3.3044, 6.2175, 10.7591], [-1.9626, 10.0406, 12.971], [-3.4348, 6.0977, 15.1461], [-1.6602, 0.7367, 10.8112], [0.0001, 4.6305, 12.8921], [-2.0678, 0.5325, 15.1611], [0.0, 6.2203, 10.7956], [-8.1457, 10.0407, 12.9709], [0.0001, 6.0672, 15.1386], [-8.4481, 0.7367, 10.8111], [-6.7731, 4.7102, 12.8789], [-8.0403, 0.5324, 15.1611], [-6.7255, 9.1139, 10.6759], [-5.0541, 7.0983, 12.8192], [-5.0541, 3.7041, 10.7773], [-3.4037, 1.8212, 12.8567], [-5.0541, 3.6235, 14.8527], [-3.3827, 9.1139, 10.676], [-1.6775, 7.155, 12.9929], [-5.0541, 8.6825, 15.2556], [-1.6777, 3.6621, 10.7642], [0.0, 1.5477, 13.1214], [-1.7103, 3.6345, 14.9004], [0.0, 9.1513, 10.8875], [-8.4306, 7.1551, 12.9928], [0.0001, 9.2996, 14.894], [-8.4305, 3.6621, 10.7641], [-6.7045, 1.8212, 12.8566], [-8.3978, 3.6345, 14.9004]]}}}, "across [100]": "The search found no route that advances without end."}, "for reference, copper's vacancy on (111), calculated alike": {"migration barrier, eV": {"PBEsol": 0.75, "RPBE": 0.63}, "activation energy, with its formation, eV": {"r²SCAN": 1.61, "PBEsol": 1.68, "RPBE": 1.35}}, "doubts": ["Some of these results are doubtful; see the notes after them."], "notes_on_the_results": {"doubts": ["Some of its structures, but not all, have moments on the slab's held underside, and their magnetism lowers them by up to 0.28 eV in r²SCAN. So that much of its energies' differences may not be the defect's own.", "The search found other magnetic states, lower by up to 0.28 eV in r²SCAN, 0.04 eV in PBEsol and 0.10 eV in RPBE. Their energies are used, but their structures weren't relaxed again. r²SCAN tends to overstate metals' magnetism.", "In r²SCAN the Al adatom on (001) forms for under 0.15 eV, so in equilibrium this face wouldn't stay as it was cut.", "In r²SCAN the Zr adatom on (001) forms for under 0.15 eV, so in equilibrium this face wouldn't stay as it was cut."]}, "run_times": ["r²SCAN relaxation of the crystal, and its stresses in each functional, in the DFT code (4 atoms): 116 s on 16 vCPUs (AMD EPYC).", "r²SCAN relaxation of the clean face in the DFT code (10 atoms): 9 s on 16 vCPUs (AMD EPYC).", "r²SCAN relaxation, 9 runs (59 to 60 atoms): 10 to 24 s each on one H100.", "r²SCAN single point, with a search for lower electronic states, in the DFT code, 18 runs (59 to 60 atoms): 25 to 57 s each on one H100.", "PBEsol single point, with a search for lower electronic states, in the DFT code, 18 runs (59 to 60 atoms): 13 to 34 s each on one H100.", "RPBE single point, with a search for lower electronic states, in the DFT code, 18 runs (59 to 60 atoms): 13 to 33 s each on one H100.", "r²SCAN vibrations in the DFT code (60 atoms): 25 s on one H100.", "search for forms and paths on a learned potential, 2 runs (59 atoms): 185 to 222 s each on 16 vCPUs (AMD EPYC).", "r²SCAN single points on proposed structures in the DFT code, 3 runs (59 atoms): 12 to 19 s each on one H100.", "r²SCAN climbing-image elastic band in the DFT code, 9 runs (59 atoms): 24 to 38 s each on one H100.", "r²SCAN vibrations, for some of the atoms, in the DFT code, 7 runs (59 atoms): 54 to 66 s each on one H100."]}